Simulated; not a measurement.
{"material": "amorphous C₇₆Si₁₄O₁₀ at 2.637 g/cm³", "nominal_atomic_percent": {"C": 76.0, "O": 10.0, "Si": 14.0}, "how_its_cells_were_made": "Learned potentials (NEPs) cooled 6 melts of about 100 atoms (starting temperature 4600 to 5200 K) at 40 to 700 K/ps, at the stated density. Of several coolings of each, the amorphous one of lowest energy was annealed by the learned potential PET-MAD. The amorphous ones were 4 from NEP89. VASP, in r²SCAN+rVV10 without spin, then relaxed each glass's atoms at 0 K. Springs hindered gas molecules from forming while it was hot, and O from bonding to C or H. The density is an input. So fast a quench leaves far more dangling bonds than a real film has, and the composition may really crystallise or unmix.", "cell": "Number 3 of 4. One cell's values scatter about the glass's.", "atoms_in_the_cell": {"C": 76, "O": 10, "Si": 14}, "structure": {"method": "A learned potential's quench, last relaxed in r²SCAN+rVV10 by our DFT code.", "cubic_cell_side_angstrom": 9.737, "positions_angstrom": {"C": [[4.61, 5.21, 6.41], [8.9, 6.25, 7.01], [4.47, 5.66, 3.2], [5.49, 1.56, 3.28], [1.23, 5.2, 4.49], [0.7, 4.5, 0.46], [1.78, 5.49, 0.79], [9.09, 1.99, 2.75], [5.96, 6.49, 4.76], [9.4, 5.02, 9.2], [4.59, 5.3, 7.81], [8.77, 7.62, 7.02], [4.45, 8.24, 8.35], [3.22, 5.06, 5.98], [6.56, 2.81, 8.14], [3.83, 6.71, 0.33], [9.66, 5.35, 7.81], [5.14, 2.92, 3.05], [6.38, 0.9, 0.19], [1.59, 2.35, 2.08], [7.11, 7.2, 4.31], [0.72, 5.97, 3.32], [8.79, 9.37, 3.14], [9.6, 4.03, 1.62], [3.19, 5.23, 8.29], [7.73, 2.2, 2.81], [4.1, 9.4, 9.14], [5.84, 5.58, 5.76], [7.4, 9.53, 3.34], [4.45, 0.81, 3.96], [1.54, 6.36, 1.99], [0.32, 2.95, 2.33], [8.55, 8.19, 5.8], [8.93, 4.01, 8.15], [8.51, 6.93, 4.79], [5.22, 8.21, 3.29], [5.69, 5.87, 8.59], [2.58, 7.36, 2.3], [2.79, 1.66, 9.59], [7.33, 3.51, 2.45], [3.56, 4.74, 3.58], [7.41, 9.6, 0.13], [2.4, 5.0, 7.16], [7.61, 5.46, 1.16], [4.76, 6.91, 4.0], [3.1, 0.55, 8.74], [2.96, 2.59, 2.1], [7.34, 8.25, 0.4], [7.02, 5.43, 8.63], [9.65, 8.19, 3.08], [0.49, 3.24, 7.53], [0.42, 5.01, 5.56], [8.21, 4.36, 1.77], [5.59, 5.26, 2.34], [9.55, 0.71, 2.82], [7.42, 4.11, 7.95], [6.01, 3.91, 2.6], [4.97, 8.28, 1.77], [6.47, 1.99, 9.17], [8.2, 5.9, 9.63], [3.54, 1.75, 1.06], [4.43, 9.21, 4.11], [6.67, 8.34, 3.63], [0.97, 4.66, 6.97], [2.66, 5.01, 4.7], [8.77, 5.65, 5.66], [6.4, 6.08, 1.54], [9.5, 6.92, 3.68], [8.61, 7.39, 0.12], [2.87, 5.75, 9.65], [3.7, 7.48, 1.49], [5.12, 7.06, 9.31], [3.86, 8.23, 7.04], [3.73, 3.27, 3.24], [6.85, 1.13, 3.13], [6.04, 7.48, 0.85]], "O": [[4.41, 2.33, 6.15], [1.92, 2.25, 5.23], [8.43, 0.89, 7.49], [1.44, 7.95, 8.18], [6.89, 3.13, 5.47], [1.24, 0.33, 6.67], [9.66, 1.76, 9.63], [6.51, 0.65, 5.99], [9.13, 1.41, 5.3], [1.08, 9.13, 0.85]], "Si": [[8.89, 0.5, 8.99], [6.02, 2.14, 6.44], [8.12, 0.3, 5.99], [1.2, 2.76, 9.3], [2.31, 9.21, 7.54], [0.28, 7.77, 1.36], [1.96, 8.57, 3.62], [1.45, 0.51, 2.1], [3.48, 2.15, 4.81], [0.68, 1.82, 6.21], [3.7, 7.92, 5.26], [4.8, 0.33, 0.96], [9.6, 8.25, 8.48], [7.28, 4.58, 6.12]]}}, "density": {"method": "It's an input.", "g_per_cm3": 2.64}, "pressure": {"method": "The static pressure at that density, in r²SCAN+rVV10 by our DFT code.", "known_error": "It was within 1.5 GPa of VASP's in 19 films. It depends on the quench, and isn't a prediction of a deposited film's stress.", "gpa": 1.6}, "thermal_conductivity": {"method": "Calculated by the harmonic theory of Allen and Feldman, in r²SCAN+rVV10 without spin, by our plane-wave PAW DFT code. That relaxed the cell's atoms again at its volume, to 0.003 eV/Å, and found its force constants by perturbation theory, at 500 eV and the k-point (¼, ¼, ¼). They were interpolated to 4×4×4 wavevectors. The long-ranged forces of the Born charges are left out in this cell, where the filled and empty levels at that k-point, which may be a defect's, lie within 0.5 eV, and the levels there are smeared by 0.05 eV. A mode's diffusivity sums its couplings to the others by the heat flux, and we gave that sum's delta function a Gaussian's standard deviation of 2.4 meV, which is four spacings of the lower half of the modes. The modes have Bose–Einstein statistics, and the structure is frozen at every temperature. Anharmonicity, the long free paths of sound waves, any electrons' heat and a film's interfaces are left out.", "known_error": "It failed its check, and can read far too low. For 17 films of silicon nitride, silicon and carbon at room temperature, it gave a median 0.7 of the measured value, and 0.4 to 1.0 for eight in ten. It told them apart no better than one constant does. Hydrogenated silicon came out at a third of the measured value, and a bulk diamond-like carbon at under a tenth. Three carbon films read 0.8 to 1.5 at room temperature, and 0.4 to 0.9 at 100 K.", "cautions": ["Some of these results are doubtful; see the notes after them."], "at_300_k_w_per_m_k": 1.33, "along_x_y_and_z_at_300_k_w_per_m_k": [1.53, 1.27, 1.18], "by_temperature_w_per_m_k": {"100 K": 0.381, "150 K": 0.66, "200 K": 0.919, "250 K": 1.14, "300 K": 1.33, "400 K": 1.59, "500 K": 1.77, "600 K": 1.88}, "notes_on_the_results": {"cautions": ["In this cell, halving or doubling the Gaussian changes the value at 100 K by 18%."]}}, "notes_on_the_results": {"remarks": ["2 of the 6 melts ended with crystallites or stacked layers, and are left out."]}, "run_times": ["r²SCAN+rVV10 relaxation, perturbation theory and Allen–Feldman sums in our DFT code (100 atoms): 362 s on 16 vCPUs (AMD EPYC)."]}